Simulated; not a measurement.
{"formula": "LiAgMgBr4", "space_group": "Imma", "property": "electric field gradients and quadrupole couplings", "method": {"name": "r²SCAN+rVV10", "program": "dft", "known_error": "In our tests on 74 crystals, 83 quadrupole couplings of various elements lay typically 10% from the measured ones, and within 25% four times in five, though small ones can be far off."}, "notes": ["The gradients are for atoms at rest. Vzz is the tensor's principal value of largest size. A coupling is the size of eQVzz/h, for the isotope's tabulated quadrupole moment Q (Stone, IAEA, INDC(NDS)-0833, 2021). A site's number counts its element's sites in the structure's order.", "The remaining notes are on the crystal's structure and ground state.", "r²SCAN+rVV10 puts Cu's and Ag's filled d levels too high, so such a compound's gap is typically 1 to 2 eV too narrow, and can close."], "caution": "Some of these results are doubtful; see the notes after them.", "structure": {"cell": {"a": 7.841, "b": 8.046, "c": 11.356}, "sites": [["Li", "4c", 0.25, 0.25, 0.25], ["Ag", "4e", 0, 0.25, 0.6462], ["Mg", "4a", 0, 0, 0], ["Br", "8h", 0, 0.0252, 0.2312], ["Br", "8i", 0.2324, 0.25, 0.0036]], "relaxed_in": "r²SCAN+rVV10", "starting_structure": "a calculated one from the Alexandria database"}, "values": {"sites": {"Li": {"Vzz_1e21_V_per_m2": 0.048, "asymmetry": 0.15, "isotope": "7Li", "quadrupole_coupling_size_MHz": 0.047, "highest_NQR_line_MHz": 0.023}, "Ag": {"Vzz_1e21_V_per_m2": -2.5, "asymmetry": 0.96}, "Mg": {"Vzz_1e21_V_per_m2": -0.68, "asymmetry": 0.47, "isotope": "25Mg", "quadrupole_coupling_size_MHz": 3.27, "highest_NQR_line_MHz": 0.943}, "Br1": {"Vzz_1e21_V_per_m2": 11.4, "asymmetry": 0.84, "Vzz_axis": "at 23° to its shortest bond (to Ag)", "isotope": "79Br", "quadrupole_coupling_size_MHz": 84.9, "highest_NQR_line_MHz": 47.2}, "Br2": {"Vzz_1e21_V_per_m2": -9.61, "asymmetry": 0.57, "Vzz_axis": "at 75° to its shortest bond (to Ag)", "isotope": "79Br", "quadrupole_coupling_size_MHz": 71.7, "highest_NQR_line_MHz": 37.8}}}, "ground_state": {"method": "r²SCAN+rVV10", "program": "dft", "energy_above_hull_meV_per_atom": 29, "magnetic_order": "none"}, "notes_on_the_results": {"notes": ["By Löwdin's projections, Br1's p orbital along the axis of Vzz holds 1.84 electrons, and the two across it 1.92 each on average; Br2's p orbital along the axis of Vzz holds 1.93 electrons, and the two across it 1.88 each on average. These counts move charge from anions to cations, so they compare only between sites with like neighbours, and to about 0.03 electron. In our tests an imbalance of under 0.2 electron followed the gradient poorly.", "Where the asymmetry is near 1, Vzz's sign and axis say little."]}, "run_times": {"this_property": ["r²SCAN+rVV10 single point with electric field gradients (14 atoms, 5×5×5 k-mesh): 34 s on 4 vCPUs (Intel Xeon).", "r²SCAN+rVV10 single point (14 atoms, 5×5×5 k-mesh): 47 s on 4 vCPUs (Intel Xeon).", "Together these used 5.4 vCPU-minutes."]}}